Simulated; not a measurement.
{"formula": "RbNiF3", "space_group": "Pm-3m", "property": "magnetic ground state among collinear orders", "method": {"name": "r²SCAN+U (U = 2.4 eV on Ni)", "program": "dft", "known_error": "On oxides and halides with a U in our tests, it told rightly whether a magnet has a net moment or is an antiferromagnet in 158 of 184, missed measured ordered moments by 0.3 μB on average, and gave an order to 10 of 11 that really have none. Its competing phases and elements may have used one too. Put on one zero, their energies agreed within 0.13 meV per atom in nine of ten, but about one magnetic run in fifty ended in another state."}, "notes": ["The moments are spins alone, and a site's is that within a sphere whose radius is about 0.4 of its atom's shortest bond.", "In our tests on five chlorides and bromides, the gap in r²SCAN with a U was up to 1.5 eV too narrow. We have tested no fluoride, whose gap may be several eV too narrow."], "caution": "Some of these results are doubtful; see the notes after them.", "values": {"magnetic_order": "antiferromagnetic", "kind_of_order_is_decided_in_this_method": true, "net_moment_μB_per_formula_unit": 0.0, "site_moments_μB": {"Ni": [1.75, -1.75]}, "list_of_orders": [{"order": "the ground state's order (spins opposed in all of the Ni–Ni pairs at 4.08 Å)", "energy_meV_per_magnetic_atom": -63}, {"order": "spins opposed in 2/3 of the Ni–Ni pairs at 4.08 Å", "energy_meV_per_magnetic_atom": -43}, {"order": "spins opposed in 1/3 of the Ni–Ni pairs at 4.08 Å", "energy_meV_per_magnetic_atom": -22}, {"order": "parallel spins", "energy_meV_per_magnetic_atom": 0}]}, "measured": ["Measured on RbNiF3 (6H, P63/mmc): saturation moment per atom 0.152 μB.", "Measured on RbNiF3 (6H hexagonal perovskite, P63/mmc): saturation moment per atom 0.152 μB (4.2 K)."], "structure": {"cell": {"a": 4.078}, "sites": [["Rb", "1a", 0, 0, 0], ["Ni", "1b", 0.5, 0.5, 0.5], ["F", "3c", 0, 0.5, 0.5]], "relaxed_in": "r²SCAN+U (U = 2.4 eV on Ni)", "starting_structure": "a calculated one from the Materials Cloud three-dimensional crystals database, as copied in the data set Massive Atomic Diversity"}, "ground_state": {"method": "r²SCAN+U", "program": "dft", "energy_above_hull_meV_per_atom": 0}, "notes_on_the_results": {"notes": ["By their coarse meshes of k-points, the list's energies can be several meV off.", "Spins are opposed in all of the Ni–Ni pairs at 4.08 Å and in none at 5.77 Å. The spins form alternating (111) layers, 2.4 Å apart. The pairs that F bridges at over 140° are Ni–F–Ni at 4.08 Å (180°), all opposed.", "This is the lowest state found from five collinear starts. The list's distances and energies, per Ni, are from rougher runs with fewer k-points, on the structure relaxed from parallel spins. With the full k-points, and relaxed only where that promised a gain, this state lies 63 meV per Ni below parallel spins. Relaxing this order promised next to no gain, so its structure is the one to which the parallel start relaxed. The list leaves out the state without moments, which lies at +2367."]}}